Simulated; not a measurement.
{"material": "amorphous SiO₂/largely crystalline HfO₂ with an oxide layer of 50% Pb and 50% Sr", "family": "dipole layers between amorphous silica and largely crystalline hafnia", "design": {"dopant": "Sr", "codopant": "Pb", "share": 50}, "added_cations_1e14_per_cm2": {"Pb": 3.63, "Sr": 3.63}, "method": "Learned potentials made this structure. NEP89 quenched the two films, and PET-MAD relaxed them, and then, with every mass set to 25 u, melted the middle of the stack at 5000 K, held it at 3200 K for 4.5 ps, cooled it to 1400 K in 9 ps and then to 100 K, and relaxed it. r²SCAN at 500 eV (PAW, Γ point, dipole correction) then relaxed it for up to 12 steps, towards 0.12 eV/Å. Atoms tagged 0 stayed where the potentials put them, and those tagged 2 moved as one body. The undoped stacks' and crystalline oxides' values were calculated beforehand in the DFT code, with the same PAW files. A threshold shift is the vacuum step of a blank, which is the same stack with a layer of HfO₂, less this stack's.", "check_against_measurements": "This method missed its check: for six elements, differences between mean shifts were 0.32 V off, where 0.25 was allowed and predicting no change gives 0.44. That supports a large change's direction, and not its size. The other quantities are unchecked. No measured shift was compared for Pb. Measured with Sr alone, in other stacks: the most negative of five caps of unknown dose (Kirsch et al., Applied Physics Letters, 2008), whose shifts were 0.25 to 0.6 V in size (Sivasubramani et al., VLSI Symposium 2007).", "limits": "There is no silicon channel, gate metal or fixed charge, and the layer was put at the interface by hand. The potentials have no explicit long-range electrostatics. PET-MAD's energies favour large dipoles more than r²SCAN's do, so it probably exaggerates differences between layers. The slab's free faces can set its gap. The melt's height is fixed by an assumed volume for each oxide, which the added thickness mostly repeats.", "note": "This is one small glass. Its step scatters from glass to glass by 0.6 to 1.2 V, depending on the layer, so only the mean of many is a prediction. A state's shares are as the DFT code divides it among the atoms, and another division would give other shares.", "zero_of_the_shifts": "The blank only adds HfO₂ to HfO₂, which should shift nothing, yet its vacuum step lies 0.26 ± 0.05 V from that of the stack with no layer, for an unknown cause. So the zero of these shifts is unsure by about that much, and those from the blank were mostly more negative than the measured ones.", "threshold_shift_of_all_cells_V": {"mean": -1.064, "standard_error": 0.081, "cells": 126, "mean_from_the_stack_with_no_layer": -0.791}, "r2SCAN": {"vacuum_step_hafnia_less_silica_eV": 1.023, "slab_gap_eV": 2.206, "highest_filled_state_shares": {"Si": 0.0, "O": 0.95, "Hf": 0.04, "Pb": 0.0, "Sr": 0.0}, "lowest_empty_state_shares": {"Si": 0.03, "O": 0.41, "Hf": 0.0, "Pb": 0.56, "Sr": 0.0}, "threshold_shift_V": -3.328, "largest_force_left_eV_per_angstrom": 0.066, "dopants": {"Pb": {"effective_coordination_number": 3.15, "oxygen_bond_angstrom": 2.356, "share_of_its_oxygens_on_Si": 0.64, "share_of_its_oxygens_on_Hf": 0.45}, "Sr": {"effective_coordination_number": 5.29, "oxygen_bond_angstrom": 2.564, "share_of_its_oxygens_on_Si": 0.48, "share_of_its_oxygens_on_Hf": 0.62}}, "Si_O_Si_bridges": 41, "oxygens_on_one_Si": 14, "O_O_bonds": 0}, "structure_from_the_learned_potentials": {"cell_angstrom": [10.5, 10.5, 29.0], "elements": "Si O Si Si Si O O Si O O Si O O O O O Si O Si O O O O Si O Si Si O O O O Si O O O Si Si Si O O O Si Si Si Si O Si O O O O O O Si O O Si O O O O O O O O O Si O O Si O O Hf Hf O O O O Hf O Hf O O O O O O O Hf O O O O Hf Hf O O O Hf Hf O O Hf Hf O O O Hf O O O O O O O Hf Hf O Hf O O O O O O O O Hf O Hf O Hf Hf O O Hf O Hf O Hf O Hf Hf O O O Pb O Sr O O Sr Pb O O Pb Sr O Sr Pb", "tags": "0001010000011000011101010110001101000011101101101010110000110100111010112122212111221112112122221221222122112211222122111122111212112112212211111111111111111111", "positions_angstrom": [[4.517, 4.554, 6.002], [3.075, 4.313, 6.695], [4.161, 9.939, 6.019], [6.514, 6.244, 13.146], [8.043, 7.101, 6.085], [4.379, 0.581, 10.021], [4.951, 3.144, 5.346], [3.866, 0.668, 8.5], [1.1, 3.578, 8.362], [8.564, 9.489, 8.451], [5.426, 1.963, 6.363], [10.084, 8.361, 13.168], [9.213, 3.887, 12.897], [9.339, 2.092, 8.09], [1.422, 2.11, 6.255], [8.844, 5.83, 5.488], [1.598, 0.598, 6.836], [6.321, 5.406, 14.437], [2.45, 9.626, 13.394], [7.098, 9.955, 10.492], [9.036, 8.365, 6.147], [1.333, 4.393, 13.243], [6.899, 2.22, 6.928], [4.681, 0.392, 15.047], [2.257, 0.732, 8.314], [5.076, 5.18, 10.794], [8.598, 9.445, 10.101], [7.51, 6.721, 7.582], [4.508, 1.939, 7.716], [8.569, 0.456, 6.194], [3.799, 6.056, 11.373], [9.278, 7.399, 12.174], [5.689, 4.797, 7.109], [7.856, 7.119, 12.915], [2.621, 10.382, 5.8], [6.006, 6.187, 7.881], [9.541, 4.578, 6.204], [8.461, 1.982, 6.709], [4.68, 3.63, 10.668], [5.588, 5.988, 9.423], [9.752, 10.33, 10.834], [9.264, 9.726, 6.983], [10.326, 5.042, 13.158], [2.422, 4.756, 14.475], [1.624, 3.633, 6.809], [1.528, 0.028, 12.382], [10.427, 0.402, 12.225], [5.227, 0.574, 5.548], [6.345, 5.342, 11.773], [0.638, 4.596, 5.945], [10.171, 6.064, 11.905], [5.017, 7.252, 7.16], [1.72, 9.285, 14.769], [3.744, 6.963, 12.738], [9.304, 4.631, 7.837], [4.519, 5.859, 5.011], [5.155, 7.275, 5.534], [0.322, 10.137, 7.028], [5.378, 9.519, 15.58], [2.951, 8.355, 12.485], [6.736, 7.377, 5.15], [10.023, 5.781, 14.514], [4.384, 8.617, 5.113], [4.37, 9.854, 7.659], [3.09, 6.179, 13.965], [9.544, 3.627, 10.235], [9.248, 2.856, 11.658], [8.979, 3.137, 5.687], [5.296, 7.41, 12.992], [10.008, 3.449, 8.722], [3.772, 0.099, 13.629], [8.884, 7.955, 10.674], [3.674, 2.973, 22.469], [10.242, 5.209, 16.423], [8.917, 1.562, 21.983], [3.676, 1.601, 23.943], [1.927, 4.091, 22.166], [10.158, 7.449, 16.584], [0.175, 2.977, 22.464], [7.273, 3.246, 20.384], [5.042, 0.02, 20.152], [4.223, 6.129, 18.77], [5.423, 1.563, 21.983], [3.672, 6.861, 23.914], [5.814, 3.127, 17.547], [8.239, 5.602, 16.638], [8.736, 3.079, 18.361], [1.929, 9.348, 22.155], [6.953, 2.098, 18.701], [2.814, 8.28, 17.129], [7.175, 4.422, 23.987], [7.487, 5.845, 19.483], [3.671, 4.419, 23.989], [0.178, 8.231, 22.435], [5.423, 5.569, 23.553], [8.923, 4.088, 22.172], [7.148, 8.389, 20.398], [3.68, 9.657, 23.973], [8.928, 0.307, 23.561], [8.868, 9.762, 19.995], [5.422, 4.089, 22.177], [0.177, 4.421, 23.982], [7.177, 8.228, 22.439], [1.56, 1.354, 19.77], [0.174, 6.861, 23.907], [5.42, 6.816, 21.961], [2.029, 10.112, 18.92], [8.456, 6.922, 18.046], [5.432, 9.346, 22.158], [1.927, 6.821, 21.957], [8.127, 9.287, 15.406], [4.202, 8.568, 20.233], [7.172, 1.603, 23.944], [0.179, 9.659, 23.973], [0.177, 1.602, 23.934], [9.013, 4.285, 19.904], [3.679, 8.229, 22.436], [7.172, 6.861, 23.915], [6.877, 9.681, 17.045], [10.396, 8.494, 20.343], [8.523, 9.007, 18.165], [3.524, 0.852, 16.107], [8.919, 6.818, 21.958], [7.181, 9.658, 23.978], [3.645, 1.523, 20.013], [1.444, 2.073, 17.904], [10.06, 0.738, 19.28], [1.926, 5.569, 23.546], [5.506, 0.196, 18.215], [7.172, 2.975, 22.47], [0.182, 3.135, 20.382], [5.714, 6.981, 19.733], [8.924, 5.569, 23.548], [1.832, 5.011, 15.964], [10.045, 5.614, 18.596], [5.43, 0.307, 23.562], [1.93, 1.565, 21.981], [9.944, 1.676, 17.346], [8.927, 9.346, 22.156], [1.93, 0.307, 23.559], [7.059, 0.497, 20.111], [2.175, 10.08, 16.942], [10.074, 8.868, 15.2], [7.934, 0.993, 17.185], [9.583, 0.334, 13.586], [3.412, 3.512, 14.453], [6.43, 2.177, 9.965], [9.933, 3.244, 16.076], [7.215, 3.549, 15.541], [7.878, 2.04, 11.661], [5.868, 1.411, 14.657], [2.937, 2.416, 12.339], [4.46, 6.879, 16.591], [0.192, 10.438, 16.454], [0.138, 1.994, 11.835], [5.186, 8.919, 10.396], [1.974, 7.551, 19.337], [6.349, 7.754, 17.825], [3.508, 3.162, 17.044], [7.333, 10.318, 13.508]]}, "structure_after_r2SCAN": {"cell_angstrom": [10.5, 10.5, 29.0], "elements": "Si O Si Si Si O O Si O O Si O O O O O Si O Si O O O O Si O Si Si O O O O Si O O O Si Si Si O O O Si Si Si Si O Si O O O O O O Si O O Si O O O O O O O O O Si O O Si O O Hf Hf O O O O Hf O Hf O O O O O O O Hf O O O O Hf Hf O O O Hf Hf O O Hf Hf O O O Hf O O O O O O O Hf Hf O Hf O O O O O O O O Hf O Hf O Hf Hf O O Hf O Hf O Hf O Hf Hf O O O Pb O Sr O O Sr Pb O O Pb Sr O Sr Pb", "tags": "0001010000011000011101010110001101000011101101101010110000110100111010112122212111221112112122221221222122112211222122111122111212112112212211111111111111111111", "positions_angstrom": [[4.517, 4.554, 6.002], [3.075, 4.313, 6.695], [4.161, 9.939, 6.019], [6.683, 6.293, 13.062], [8.043, 7.101, 6.085], [4.394, 0.579, 10.01], [4.951, 3.144, 5.346], [3.866, 0.668, 8.5], [1.1, 3.578, 8.362], [8.564, 9.489, 8.451], [5.426, 1.963, 6.363], [10.233, 8.504, 12.981], [9.458, 4.012, 12.868], [9.339, 2.092, 8.09], [1.422, 2.11, 6.255], [8.844, 5.83, 5.488], [1.598, 0.598, 6.836], [6.399, 5.506, 14.364], [2.652, 9.702, 13.194], [7.17, 10.063, 10.483], [9.036, 8.365, 6.147], [1.59, 4.491, 13.106], [6.899, 2.22, 6.928], [4.891, 0.528, 14.824], [2.257, 0.732, 8.314], [5.214, 5.158, 10.789], [8.656, 9.506, 10.094], [7.51, 6.721, 7.582], [4.508, 1.939, 7.716], [8.569, 0.456, 6.194], [3.934, 6.019, 11.362], [9.439, 7.452, 12.085], [5.689, 4.797, 7.109], [8.071, 7.087, 12.877], [2.621, 10.382, 5.8], [6.006, 6.187, 7.881], [9.541, 4.578, 6.204], [8.461, 1.982, 6.709], [4.837, 3.609, 10.641], [5.64, 5.993, 9.415], [9.842, 10.405, 10.746], [9.264, 9.726, 6.983], [10.596, 5.168, 13.049], [2.663, 4.847, 14.368], [1.624, 3.633, 6.809], [1.702, 0.07, 12.177], [10.596, 0.455, 12.116], [5.227, 0.574, 5.548], [6.517, 5.351, 11.712], [0.638, 4.596, 5.945], [10.381, 6.157, 11.77], [5.017, 7.252, 7.16], [1.933, 9.368, 14.566], [3.927, 7.02, 12.656], [9.304, 4.631, 7.837], [4.519, 5.859, 5.011], [5.155, 7.275, 5.534], [0.322, 10.137, 7.028], [5.645, 9.696, 15.366], [3.161, 8.413, 12.298], [6.736, 7.377, 5.15], [10.387, 5.986, 14.374], [4.384, 8.617, 5.113], [4.37, 9.854, 7.659], [3.269, 6.322, 13.921], [9.545, 3.668, 10.217], [9.393, 2.931, 11.681], [8.979, 3.137, 5.687], [5.492, 7.481, 12.816], [10.008, 3.449, 8.722], [3.981, 0.166, 13.409], [8.928, 8.007, 10.62], [3.953, 3.289, 22.268], [10.495, 5.333, 16.286], [9.196, 1.878, 21.783], [3.955, 1.917, 23.742], [2.206, 4.407, 21.966], [10.403, 7.629, 16.422], [0.454, 3.293, 22.263], [7.552, 3.534, 20.168], [5.313, 0.287, 19.96], [4.491, 6.35, 18.663], [5.702, 1.879, 21.782], [3.951, 7.177, 23.713], [6.107, 3.328, 17.348], [8.501, 5.764, 16.407], [9.049, 3.314, 18.158], [2.208, 9.664, 21.954], [7.274, 2.352, 18.518], [3.08, 8.462, 16.941], [7.454, 4.738, 23.787], [7.778, 6.122, 19.3], [3.95, 4.735, 23.788], [0.457, 8.547, 22.234], [5.702, 5.885, 23.352], [9.202, 4.404, 21.971], [7.396, 8.689, 20.194], [3.959, 9.973, 23.772], [9.206, 0.623, 23.36], [9.136, 9.987, 19.796], [5.701, 4.405, 21.976], [0.456, 4.738, 23.781], [7.456, 8.544, 22.238], [1.796, 1.6, 19.576], [0.453, 7.177, 23.706], [5.699, 7.132, 21.76], [2.254, 10.339, 18.724], [8.702, 7.131, 17.788], [5.711, 9.662, 21.957], [2.206, 7.137, 21.756], [8.351, 9.398, 15.267], [4.483, 8.847, 20.026], [7.451, 1.919, 23.744], [0.458, 9.975, 23.772], [0.455, 1.918, 23.733], [9.289, 4.538, 19.714], [3.958, 8.545, 22.236], [7.451, 7.178, 23.715], [7.113, 9.886, 16.895], [10.685, 8.778, 20.139], [8.768, 9.224, 17.972], [3.735, 0.996, 15.869], [9.198, 7.134, 21.757], [7.46, 9.974, 23.778], [3.897, 1.765, 19.742], [1.67, 2.29, 17.698], [10.298, 0.986, 19.07], [2.205, 5.885, 23.345], [5.74, 0.393, 18.01], [7.451, 3.291, 22.269], [0.475, 3.409, 20.173], [5.992, 7.241, 19.573], [9.203, 5.885, 23.347], [2.08, 5.055, 15.86], [10.304, 5.828, 18.373], [5.708, 0.623, 23.361], [2.209, 1.881, 21.781], [10.198, 1.86, 17.125], [9.206, 9.662, 21.955], [2.209, 0.623, 23.358], [7.33, 0.775, 19.89], [2.41, 10.24, 16.772], [10.301, 9.026, 15.039], [8.183, 1.21, 16.956], [9.817, 0.436, 13.511], [3.677, 3.63, 14.294], [6.595, 2.12, 10.044], [10.149, 3.403, 15.826], [7.472, 3.66, 15.352], [8.014, 2.134, 11.755], [6.044, 1.559, 14.375], [3.113, 2.488, 12.264], [4.719, 7.006, 16.474], [0.439, 10.598, 16.259], [0.28, 2.056, 11.721], [5.262, 8.94, 10.398], [2.248, 7.78, 19.183], [6.599, 7.953, 17.621], [3.803, 3.271, 16.941], [7.515, 10.39, 13.414]]}, "run_times": ["melt and quench of 2 cells with the learned potential PET-MAD, 64 runs (160 atoms): 3,573 to 6,079 s each on 4 vCPUs (AMD EPYC, Intel Xeon).", "r²SCAN relaxation, 128 runs (160 atoms): 104 to 586 s each on 16 vCPUs (AMD EPYC, Intel Xeon).", "HSE06 single point, 4 runs (160 atoms): 405 to 635 s each on 16 vCPUs (AMD EPYC)."]}